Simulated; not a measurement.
{"formula": "SnV2O6", "space_group": "P-31m", "property": "band gap", "method": {"name": "HSE06, without phonons or spin–orbit coupling", "program": "dft", "known_error": "In our tests on seven magnetic oxides of Ti or V, HSE06's gap was 0.9 to 2.2 eV wider than the measured one."}, "notes": ["HSE06 can hold up moments and open a false gap in a compound that is really a metal, as many with one d electron or a mixed valence are.", "HSE06 with spin–orbit coupling isn't set up here for magnets.", "Spin–orbit coupling, which is left out, may change this gap.", "Coordinates of k are in the reciprocal axes of the conventional cell.", "The remaining notes are on the crystal's structure and ground state.", "Without a U, r²SCAN can turn an insulating oxide or halide with moments into a metal.", "r²SCAN can give a metal moments that are too large, or that the real one lacks, and can choose the wrong order."], "caution": "The crystal's structure or ground state is in some doubt; see the notes after the results.", "values": {"band_gap_eV": 1.93, "gap_type": "direct", "valence_top_at": "M", "conduction_bottom_at": "M", "least_direct_gap_eV": 1.93, "band_gap_with_spin_orbit_eV": null, "sizes_of_the_largest_moments_within_atomic_spheres_μB": {"V": 0.77}}, "structure": {"cell": {"a": 4.874, "c": 4.544}, "sites": [["Sn", "1a", 0, 0, 0], ["V", "2d", "1/3", "2/3", 0.5], ["O", "6k", 0.3454, 0, 0.2658]], "relaxed_in": "r²SCAN", "starting_structure": "a calculated one, made by putting other elements into a structure from the Materials Project or the Crystallography Open Database and relaxing it with the learned potential PET-OMat"}, "ground_state": {"method": "r²SCAN", "program": "dft", "energy_above_hull_meV_per_atom": 52, "band_gap_eV": 0.0, "band_gap_with_spin_orbit_eV": 0.0, "magnetic_order": "ferromagnetic"}, "notes_on_the_results": {"notes": ["Both edges belong to the majority spin.", "The valence bands are as high at a point near k = (0.35, 0, 0), to within 0.01 eV.", "HSE06 was started in more than one way, since it can stay in whichever state of an open shell it begins with.", "The run that is given began from a filling of the orbitals that a search in PBEsol+U had found, with a U on the d or f orbitals in its semilocal first stage alone.", "It ends 4.3 meV per atom below the state that HSE06 reaches from r²SCAN's moments alone, on the same structure.", "That state wasn't tested for stability, and a still lower one, with another gap, may exist.", "Its orbitals have less symmetry than the structure, which wasn't relaxed in that state.", "A distortion would probably widen the gap, and an edge may lie at only some of the k-points that the structure makes equivalent.", "The structure was relaxed as a metal's, since r²SCAN leaves it no gap.", "The remaining notes are on the crystal's structure and ground state.", "A distortion to a lower symmetry strains the crystal by up to 1.2% and shifts atoms by up to 0.06 Å, which is averaged out in the structure that is given."]}, "run_times": {"this_property": ["HSE06 single point with band energies, 3 runs (9 atoms, 192 k-points, spin-polarised): from 4.5 min (bands at 9 k-points) to 28 min (bands at 5 k-points) on 16 vCPUs (Intel Xeon), summing to 45 min.", "PBEsol+U single point, 2 runs (9 atoms, 36 k-points, spin-polarised): 23 to 36 s each on 4 vCPUs (Intel Xeon).", "PBEsol+U single point (9 atoms, 36 k-points, spin-polarised): 6 s on 16 vCPUs (Intel Xeon).", "PBEsol+U search for the lowest filling of the orbitals (9 atoms, 36 k-points, spin-polarised, light settings): 87 s on 4 vCPUs (Intel Xeon).", "Together these used 12 vCPU-hours."]}}